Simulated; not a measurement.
{"series": "Permittivity and gap: perovskite ATiO₃, as a (110) film at +2% biaxial strain", "what_changes": "A", "about": "These values are gathered from the members' own records, and the series may have further members that aren't given here. A pair of members is compared in the methods that have both. The methods disagree on it if two put it in opposite orders, each by more than any stated margin, and it's otherwise too close to tell if one is within that margin. Signs are counted likewise. A percentage is null where the mean size is within the margin. Agreement between methods doesn't show that they're right.", "quantities": [{"quantity": "1000 over the static permittivity normal to the film", "methods_and_checks": [{"for": ["Ba", "Pb"], "about": "DFT in VASP at 0 K, in small ordered cells, from structures that the learned potential PET-MAD proposed. Each functional has its own relaxations. A ferroelectric cell's permittivity is that of one frozen domain. So a dopant or strain that makes it more polar can lower it here, and yet raise it at room temperature, by bringing the Curie point nearer. No such permittivity has a check against measurements. Of the checks against measurements that bear on such cells, r²SCAN+rVV10 passed 2 and missed 3, as the members' records say."}, {"for": ["Ca"], "about": "DFT in VASP at 0 K, in small ordered cells, from structures that the learned potential PET-MAD proposed. Each functional has its own relaxations. A ferroelectric cell's permittivity is that of one frozen domain. So a dopant or strain that makes it more polar can lower it here, and yet raise it at room temperature, by bringing the Curie point nearer. No such permittivity has a check against measurements. Of the checks against measurements that bear on such cells, r²SCAN+rVV10 passed 2 and missed 3, as the members' records say. Undoped CaTiO₃'s permittivity in r²SCAN+rVV10 is about 290 to 590 along its axes, against a measured 170 at room temperature (quoted by Železný and others)."}, {"for": ["Sr"], "about": "DFT in VASP at 0 K, in small ordered cells, from structures that the learned potential PET-MAD proposed. Each functional has its own relaxations. A ferroelectric cell's permittivity is that of one frozen domain. So a dopant or strain that makes it more polar can lower it here, and yet raise it at room temperature, by bringing the Curie point nearer. No such permittivity has a check against measurements. Of the checks against measurements that bear on such cells, r²SCAN+rVV10 passed 2 and missed 3, as the members' records say. Undoped SrTiO₃ is slightly ferroelectric here in r²SCAN+rVV10 and PBEsol, but not in the LDA, so a change that undoes this can raise its permittivity. The real crystal isn't polar even when cold, because of its ions' quantum motion, which is left out here."}], "members": [{"member": "Ba", "note": "By formal charges, its ions' shifts give a polarisation in µC/cm² of 29.1 in r²SCAN+rVV10, 28.9 in PBEsol and 24.9 in the LDA. Its own record lists a doubt.", "r²SCAN+rVV10": 24.1, "PBEsol": 21.5, "LDA": 15.7}, {"member": "Ca", "note": "By formal charges, its ions' shifts give a polarisation in µC/cm² of 14.3 in r²SCAN+rVV10, 15.5 in PBEsol and 11.6 in the LDA. Its own record lists a doubt.", "r²SCAN+rVV10": 4.6, "PBEsol": 4.4, "LDA": 6.5}, {"member": "Pb", "note": "By formal charges, its ions' shifts give a polarisation in µC/cm² of 58.8 in r²SCAN+rVV10, 59.8 in PBEsol and 49.6 in the LDA. Its own record lists a doubt.", "r²SCAN+rVV10": 13.5, "PBEsol": 13.9, "LDA": 6.7}, {"member": "Sr", "note": "By formal charges, its ions' shifts give a polarisation in µC/cm² of 21.2 in r²SCAN+rVV10, 23.7 in PBEsol and 16.1 in the LDA. In the LDA a direction is too flat to resolve, so the value may be as low as 0. Its own record lists a doubt.", "r²SCAN+rVV10": 8.5, "PBEsol": 10.1, "LDA": 4.8}], "agreement": {"margin": 0.4, "all methods": {"on_each_member's_sign": {"agree": 4, "disagree": 0}, "on_each_pair's_order": {"agree": 4, "disagree": 1, "too_close_to_tell": 1}}, "PBEsol against r²SCAN+rVV10": {"on_each_member's_sign": {"agree": 4, "disagree": 0}, "on_each_pair's_order": {"agree": 6, "disagree": 0}, "mean_difference": -0.2, "mean_absolute_difference_as_percent_of_the_mean_size": 9.5, "mean_absolute_difference_in_changes_between_members_as_percent_of_their_mean_size": 20.8}, "LDA against r²SCAN+rVV10": {"on_each_member's_sign": {"agree": 4, "disagree": 0}, "on_each_pair's_order": {"agree": 4, "disagree": 1, "too_close_to_tell": 1}, "mean_difference": -4.25, "mean_absolute_difference_as_percent_of_the_mean_size": 41.0, "mean_absolute_difference_in_changes_between_members_as_percent_of_their_mean_size": 53.5}}}, {"quantity": "1000 over the mean static permittivity", "methods_and_checks": [{"for": ["Ba", "Pb"], "about": "DFT in VASP at 0 K, in small ordered cells, from structures that the learned potential PET-MAD proposed. Each functional has its own relaxations. A ferroelectric cell's permittivity is that of one frozen domain. So a dopant or strain that makes it more polar can lower it here, and yet raise it at room temperature, by bringing the Curie point nearer. No such permittivity has a check against measurements. Of the checks against measurements that bear on such cells, r²SCAN+rVV10 passed 2 and missed 3, as the members' records say."}, {"for": ["Ca"], "about": "DFT in VASP at 0 K, in small ordered cells, from structures that the learned potential PET-MAD proposed. Each functional has its own relaxations. A ferroelectric cell's permittivity is that of one frozen domain. So a dopant or strain that makes it more polar can lower it here, and yet raise it at room temperature, by bringing the Curie point nearer. No such permittivity has a check against measurements. Of the checks against measurements that bear on such cells, r²SCAN+rVV10 passed 2 and missed 3, as the members' records say. Undoped CaTiO₃'s permittivity in r²SCAN+rVV10 is about 290 to 590 along its axes, against a measured 170 at room temperature (quoted by Železný and others)."}, {"for": ["Sr"], "about": "DFT in VASP at 0 K, in small ordered cells, from structures that the learned potential PET-MAD proposed. Each functional has its own relaxations. A ferroelectric cell's permittivity is that of one frozen domain. So a dopant or strain that makes it more polar can lower it here, and yet raise it at room temperature, by bringing the Curie point nearer. No such permittivity has a check against measurements. Of the checks against measurements that bear on such cells, r²SCAN+rVV10 passed 2 and missed 3, as the members' records say. Undoped SrTiO₃ is slightly ferroelectric here in r²SCAN+rVV10 and PBEsol, but not in the LDA, so a change that undoes this can raise its permittivity. The real crystal isn't polar even when cold, because of its ions' quantum motion, which is left out here."}], "members": [{"member": "Ba", "note": "By formal charges, its ions' shifts give a polarisation in µC/cm² of 29.1 in r²SCAN+rVV10, 28.9 in PBEsol and 24.9 in the LDA. Its own record lists a doubt.", "r²SCAN+rVV10": 28.8, "PBEsol": 25.5, "LDA": 19.2}, {"member": "Ca", "note": "By formal charges, its ions' shifts give a polarisation in µC/cm² of 14.3 in r²SCAN+rVV10, 15.5 in PBEsol and 11.6 in the LDA. Its own record lists a doubt.", "r²SCAN+rVV10": 5.6, "PBEsol": 5.8, "LDA": 7.3}, {"member": "Pb", "note": "By formal charges, its ions' shifts give a polarisation in µC/cm² of 58.8 in r²SCAN+rVV10, 59.8 in PBEsol and 49.6 in the LDA. Its own record lists a doubt.", "r²SCAN+rVV10": 10.0, "PBEsol": 10.7, "LDA": 4.3}, {"member": "Sr", "note": "By formal charges, its ions' shifts give a polarisation in µC/cm² of 21.2 in r²SCAN+rVV10, 23.7 in PBEsol and 16.1 in the LDA. Its own record lists a doubt.", "r²SCAN+rVV10": 8.7, "PBEsol": 10.2, "LDA": 5.0}], "agreement": {"margin": 0.4, "all methods": {"on_each_member's_sign": {"agree": 4, "disagree": 0}, "on_each_pair's_order": {"agree": 3, "disagree": 3}}, "PBEsol against r²SCAN+rVV10": {"on_each_member's_sign": {"agree": 4, "disagree": 0}, "on_each_pair's_order": {"agree": 6, "disagree": 0}, "mean_difference": -0.225, "mean_absolute_difference_as_percent_of_the_mean_size": 10.7, "mean_absolute_difference_in_changes_between_members_as_percent_of_their_mean_size": 21.0}, "LDA against r²SCAN+rVV10": {"on_each_member's_sign": {"agree": 4, "disagree": 0}, "on_each_pair's_order": {"agree": 3, "disagree": 3}, "mean_difference": -4.33, "mean_absolute_difference_as_percent_of_the_mean_size": 39.0, "mean_absolute_difference_in_changes_between_members_as_percent_of_their_mean_size": 50.6}}}, {"quantity": "the permittivity between fields of ±1 MV/cm normal to the film", "methods_and_checks": ["DFT in VASP at 0 K, in small ordered cells, from structures that the learned potential PET-MAD proposed. Each functional has its own relaxations. Of the checks against measurements that bear on such cells, r²SCAN+rVV10 passed none and missed 1, as the members' records say."], "members": [{"member": "Ba", "note": "Its own record lists a doubt.", "r²SCAN+rVV10": 41.6, "PBEsol": 47.4, "LDA": 68.6}, {"member": "Ca", "note": "Its own record lists a doubt.", "r²SCAN+rVV10": 177.0, "PBEsol": 186.0, "LDA": 138.0}, {"member": "Pb", "note": "Its own record lists a doubt.", "r²SCAN+rVV10": 73.5, "PBEsol": 71.9, "LDA": 148.0}, {"member": "Sr", "note": "The field switches it in every functional. Its own record lists a doubt.", "r²SCAN+rVV10": 251.0, "PBEsol": 282.0, "LDA": 230.0}], "agreement": {"margin": 6.9, "all methods": {"on_each_member's_sign": {"agree": 4, "disagree": 0}, "on_each_pair's_order": {"agree": 5, "disagree": 1}}, "PBEsol against r²SCAN+rVV10": {"on_each_member's_sign": {"agree": 4, "disagree": 0}, "on_each_pair's_order": {"agree": 6, "disagree": 0}, "mean_difference": 11.1, "mean_absolute_difference_as_percent_of_the_mean_size": 8.7, "mean_absolute_difference_in_changes_between_members_as_percent_of_their_mean_size": 13.8}, "LDA against r²SCAN+rVV10": {"on_each_member's_sign": {"agree": 4, "disagree": 0}, "on_each_pair's_order": {"agree": 5, "disagree": 1}, "mean_difference": 10.4, "mean_absolute_difference_as_percent_of_the_mean_size": 29.7, "mean_absolute_difference_in_changes_between_members_as_percent_of_their_mean_size": 53.1}}}, {"quantity": "the gap, in eV", "methods_and_checks": ["DFT in VASP at 0 K, in small ordered cells, from structures that the learned potential PET-MAD proposed. Each functional has its own relaxations, but for the hybrids and any G₀W₀, which are on the r²SCAN+rVV10 structures. Of the checks against measurements that bear on such cells, HSE06 passed 1 and missed none, as the members' records say."], "members": [{"member": "Ba", "note": "Its own record lists a doubt.", "r²SCAN+rVV10": 2.89, "PBEsol": 2.46, "LDA": 2.24, "HSE06": 4.02, "dielectric-dependent hybrid": 4.1, "G₀W₀": 4.51}, {"member": "Ca", "note": "Its own record lists a doubt.", "r²SCAN+rVV10": 2.98, "PBEsol": 2.61, "LDA": 2.55, "HSE06": 4.16, "dielectric-dependent hybrid": 4.1}, {"member": "Pb", "note": "Its own record lists a doubt.", "r²SCAN+rVV10": 2.34, "PBEsol": 2.02, "LDA": 1.9, "HSE06": 3.24, "dielectric-dependent hybrid": 3.13}, {"member": "Sr", "note": "Its own record lists a doubt.", "r²SCAN+rVV10": 2.55, "PBEsol": 2.26, "LDA": 2.1, "HSE06": 3.68, "dielectric-dependent hybrid": 3.68}], "agreement": {"margin": 0.02, "all methods": {"on_each_member's_sign": {"agree": 4, "disagree": 0}, "on_each_pair's_order": {"agree": 5, "disagree": 0, "too_close_to_tell": 1}}, "PBEsol against r²SCAN+rVV10": {"on_each_member's_sign": {"agree": 4, "disagree": 0}, "on_each_pair's_order": {"agree": 6, "disagree": 0}, "mean_difference": -0.353, "mean_absolute_difference_as_percent_of_the_mean_size": 13.1, "mean_absolute_difference_in_changes_between_members_as_percent_of_their_mean_size": 20.8}, "LDA against r²SCAN+rVV10": {"on_each_member's_sign": {"agree": 4, "disagree": 0}, "on_each_pair's_order": {"agree": 6, "disagree": 0}, "mean_difference": -0.492, "mean_absolute_difference_as_percent_of_the_mean_size": 18.3, "mean_absolute_difference_in_changes_between_members_as_percent_of_their_mean_size": 29.6}, "HSE06 against r²SCAN+rVV10": {"on_each_member's_sign": {"agree": 4, "disagree": 0}, "on_each_pair's_order": {"agree": 6, "disagree": 0}, "mean_difference": 1.08, "mean_absolute_difference_as_percent_of_the_mean_size": 40.3, "mean_absolute_difference_in_changes_between_members_as_percent_of_their_mean_size": 37.2}, "dielectric-dependent hybrid against r²SCAN+rVV10": {"on_each_member's_sign": {"agree": 4, "disagree": 0}, "on_each_pair's_order": {"agree": 5, "disagree": 0, "too_close_to_tell": 1}, "mean_difference": 1.06, "mean_absolute_difference_as_percent_of_the_mean_size": 39.5, "mean_absolute_difference_in_changes_between_members_as_percent_of_their_mean_size": 56.2}}}]}